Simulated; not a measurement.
{"material": "amorphous SiO₂/largely crystalline HfO₂ with an oxide layer of 75% Sn and 25% Na", "family": "dipole layers between amorphous silica and largely crystalline hafnia", "design": {"dopant": "Na", "codopant": "Sn", "share": 75}, "added_cations_1e14_per_cm2": {"Na": 1.81, "Sn": 5.44}, "method": "Learned potentials made this structure. NEP89 quenched the two films, and PET-MAD relaxed them, and then, with every mass set to 25 u, melted the middle of the stack at 5000 K, held it at 3200 K for 4.5 ps, cooled it to 1400 K in 9 ps and then to 100 K, and relaxed it. r²SCAN at 500 eV (PAW, Γ point, dipole correction) then relaxed it for up to 12 steps, towards 0.12 eV/Å. Atoms tagged 0 stayed where the potentials put them, and those tagged 2 moved as one body. The undoped stacks' and crystalline oxides' values were calculated beforehand in the DFT code, with the same PAW files. A threshold shift is the vacuum step of a blank, which is the same stack with a layer of HfO₂, less this stack's.", "check_against_measurements": "This method missed its check: for six elements, differences between mean shifts were 0.32 V off, where 0.25 was allowed and predicting no change gives 0.44. That supports a large change's direction, and not its size. The other quantities are unchecked. No measured shift was compared for Na. No measured shift was compared for Sn.", "limits": "There is no silicon channel, gate metal or fixed charge, and the layer was put at the interface by hand. The potentials have no explicit long-range electrostatics. PET-MAD's energies favour large dipoles more than r²SCAN's do, so it probably exaggerates differences between layers. The slab's free faces can set its gap. The melt's height is fixed by an assumed volume for each oxide, which the added thickness mostly repeats.", "note": "This is one small glass. Its step scatters from glass to glass by 0.6 to 1.2 V, depending on the layer, so only the mean of many is a prediction. A state's shares are as the DFT code divides it among the atoms, and another division would give other shares.", "zero_of_the_shifts": "The blank only adds HfO₂ to HfO₂, which should shift nothing, yet its vacuum step lies 0.26 ± 0.05 V from that of the stack with no layer, for an unknown cause. So the zero of these shifts is unsure by about that much, and those from the blank were mostly more negative than the measured ones.", "threshold_shift_of_all_cells_V": {"mean": -0.454, "standard_error": 0.077, "cells": 123, "mean_from_the_stack_with_no_layer": -0.196}, "r2SCAN": {"vacuum_step_hafnia_less_silica_eV": -0.61, "slab_gap_eV": 3.006, "highest_filled_state_shares": {"O": 0.95, "Si": 0.0, "Hf": 0.05, "Na": 0.0, "Sn": 0.0}, "lowest_empty_state_shares": {"O": 0.59, "Si": 0.04, "Hf": 0.05, "Na": 0.01, "Sn": 0.32}, "threshold_shift_V": -0.756, "largest_force_left_eV_per_angstrom": 0.108, "dopants": {"Na": {"effective_coordination_number": 3.84, "oxygen_bond_angstrom": 2.395, "share_of_its_oxygens_on_Si": 0.75, "share_of_its_oxygens_on_Hf": 0.12}, "Sn": {"effective_coordination_number": 5.03, "oxygen_bond_angstrom": 2.041, "share_of_its_oxygens_on_Si": 0.44, "share_of_its_oxygens_on_Hf": 0.6}}, "Si_O_Si_bridges": 40, "oxygens_on_one_Si": 16, "O_O_bonds": 0}, "structure_from_the_learned_potentials": {"cell_angstrom": [10.5, 10.5, 29.0], "elements": "O O O O O Si Si O Si Si Si Si O O O O O O Si O O O Si O Si Si O Si Si O O O O O O Si O O O O Si O O O O Si Si Si O O O Si Si Si O O O O O O O Si O O O Si O O Si Si O O Hf O O O Hf Hf O O O O Hf O O Hf O O Hf O Hf O O O Hf O O O O O Hf Hf O O O O O O O Hf O O O O O O O Hf Hf Hf Hf O O O O O Hf O O Hf Hf O O Hf Hf O O Hf Hf O Hf Hf O O Na O O O Na Sn O O O O Sn Sn O O Sn O Sn O O Sn O", "tags": "000111011101001011000011101100111010001100010100101011000010011110001111122112112121112111222211122221122222211211121122211122222212112112111221111111111111111111111", "positions_angstrom": [[0.65, 7.372, 8.673], [7.923, 1.244, 8.902], [8.606, 9.774, 5.889], [6.869, 4.904, 18.366], [0.316, 9.409, 10.47], [8.063, 6.47, 10.01], [7.054, 9.508, 6.331], [7.065, 6.383, 11.281], [8.261, 2.779, 9.253], [7.195, 6.178, 12.909], [3.577, 5.791, 7.264], [2.768, 8.322, 11.642], [9.646, 9.429, 8.196], [1.666, 3.479, 5.337], [8.9, 7.837, 10.158], [0.365, 2.667, 7.435], [10.002, 3.79, 12.45], [1.206, 4.59, 10.576], [6.63, 6.561, 7.067], [2.725, 1.775, 6.958], [2.504, 6.864, 6.665], [7.392, 6.573, 8.511], [2.036, 0.25, 12.996], [2.897, 9.493, 10.487], [5.158, 0.688, 16.683], [6.426, 0.661, 8.639], [5.673, 0.85, 10.063], [10.17, 4.165, 10.855], [10.016, 9.482, 6.628], [9.395, 3.806, 5.564], [9.705, 2.849, 10.001], [9.144, 5.278, 10.244], [1.88, 9.113, 12.817], [0.58, 0.2, 6.445], [3.551, 0.73, 13.067], [1.262, 1.297, 7.448], [8.175, 3.65, 7.877], [7.003, 2.709, 5.638], [7.108, 3.079, 10.404], [4.116, 7.944, 12.418], [0.353, 3.848, 6.288], [1.536, 0.612, 8.877], [5.041, 6.431, 7.356], [6.757, 1.13, 12.447], [3.737, 4.37, 6.518], [8.521, 8.144, 14.963], [5.783, 1.675, 5.947], [3.136, 2.977, 5.953], [5.665, 6.126, 13.471], [4.432, 2.27, 5.22], [6.406, 1.21, 15.761], [7.929, 3.869, 6.291], [2.534, 5.526, 10.292], [1.571, 10.426, 10.314], [6.676, 9.743, 7.904], [6.801, 7.912, 6.162], [5.627, 1.62, 7.581], [6.175, 0.134, 5.505], [8.123, 7.351, 13.547], [0.434, 5.36, 6.905], [0.163, 8.031, 6.212], [10.143, 8.457, 9.371], [5.008, 2.745, 12.014], [3.884, 4.986, 10.954], [8.794, 9.764, 14.734], [0.928, 6.899, 7.118], [2.892, 5.455, 8.695], [7.207, 5.324, 6.18], [6.172, 1.965, 11.179], [8.972, 3.792, 13.802], [2.161, 6.999, 10.925], [7.196, 7.969, 15.872], [6.963, 2.955, 18.756], [1.594, 0.141, 21.767], [10.339, 8.247, 23.777], [10.163, 4.945, 17.984], [6.901, 8.265, 17.8], [3.342, 1.558, 22.251], [2.878, 5.142, 13.716], [10.446, 1.312, 16.627], [6.843, 0.188, 23.722], [1.981, 1.514, 17.99], [10.34, 6.806, 22.254], [8.764, 3.57, 19.518], [4.738, 3.446, 14.51], [8.567, 5.676, 19.467], [5.09, 7.921, 21.964], [3.307, 6.351, 20.035], [1.586, 10.439, 19.507], [4.038, 4.389, 17.475], [5.091, 9.394, 23.352], [8.602, 5.393, 21.768], [3.341, 0.189, 23.723], [8.588, 7.919, 21.966], [10.286, 2.771, 18.263], [3.402, 1.336, 20.137], [4.036, 6.861, 15.769], [6.837, 8.247, 23.78], [5.091, 2.672, 21.96], [6.842, 5.437, 23.723], [5.091, 4.144, 23.351], [1.49, 5.718, 19.452], [1.644, 4.445, 16.03], [10.344, 5.438, 23.727], [3.341, 5.439, 23.725], [3.342, 8.249, 23.778], [8.602, 0.141, 21.768], [1.593, 5.391, 21.768], [10.343, 0.187, 23.725], [3.416, 2.872, 18.673], [8.342, 2.394, 17.375], [8.592, 2.67, 21.965], [1.645, 3.743, 19.205], [1.787, 6.728, 17.666], [2.926, 9.09, 15.636], [1.59, 7.919, 21.967], [3.813, 1.157, 15.897], [3.256, 8.145, 17.482], [3.34, 6.809, 22.253], [6.839, 6.808, 22.254], [1.592, 9.394, 23.353], [10.397, 9.379, 19.786], [1.63, 9.516, 17.665], [5.201, 1.567, 18.101], [5.096, 0.145, 21.767], [10.343, 2.997, 23.775], [8.592, 9.393, 23.353], [6.84, 2.998, 23.776], [1.594, 2.67, 21.963], [1.594, 4.143, 23.352], [8.68, 10.277, 19.641], [3.344, 2.997, 23.777], [6.774, 9.32, 19.676], [5.21, 5.651, 19.475], [6.84, 1.56, 22.252], [10.341, 6.491, 20.174], [5.053, 3.619, 19.636], [8.595, 4.143, 23.352], [5.096, 10.47, 19.667], [6.933, 1.374, 20.096], [5.238, 1.315, 13.858], [10.343, 1.556, 22.251], [5.092, 5.394, 21.766], [10.291, 1.388, 19.778], [1.28, 3.417, 13.957], [5.456, 9.834, 14.339], [6.834, 6.543, 20.233], [5.097, 7.269, 18.174], [8.931, 0.408, 12.713], [1.816, 0.387, 16.195], [1.393, 0.905, 11.615], [8.697, 2.257, 14.28], [8.14, 10.161, 17.645], [9.895, 7.474, 15.579], [8.533, 0.907, 15.96], [4.34, 8.253, 14.351], [8.467, 7.253, 18.269], [9.711, 4.611, 14.958], [0.199, 5.808, 16.258], [7.708, 4.65, 13.221], [4.508, 4.579, 12.757], [1.248, 0.811, 14.295], [5.14, 9.716, 17.383], [3.565, 4.858, 15.608], [3.424, 9.318, 19.41]]}, "structure_after_r2SCAN": {"cell_angstrom": [10.5, 10.5, 29.0], "elements": "O O O O O Si Si O Si Si Si Si O O O O O O Si O O O Si O Si Si O Si Si O O O O O O Si O O O O Si O O O O Si Si Si O O O Si Si Si O O O O O O O Si O O O Si O O Si Si O O Hf O O O Hf Hf O O O O Hf O O Hf O O Hf O Hf O O O Hf O O O O O Hf Hf O O O O O O O Hf O O O O O O O Hf Hf Hf Hf O O O O O Hf O O Hf Hf O O Hf Hf O O Hf Hf O Hf Hf O O Na O O O Na Sn O O O O Sn Sn O O Sn O Sn O O Sn O", "tags": "000111011101001011000011101100111010001100010100101011000010011110001111122112112121112111222211122221122222211211121122211122222212112112111221111111111111111111111", "positions_angstrom": [[0.65, 7.372, 8.673], [7.923, 1.244, 8.902], [8.606, 9.774, 5.889], [7.144, 4.773, 18.141], [0.33, 9.413, 10.472], [8.13, 6.43, 9.966], [7.054, 9.508, 6.331], [7.152, 6.243, 11.234], [8.293, 2.774, 9.234], [7.37, 6.106, 12.856], [3.577, 5.791, 7.264], [2.865, 8.267, 11.566], [9.646, 9.429, 8.196], [1.666, 3.479, 5.337], [8.916, 7.822, 10.153], [0.365, 2.667, 7.435], [10.099, 3.802, 12.37], [1.304, 4.512, 10.542], [6.63, 6.561, 7.067], [2.725, 1.775, 6.958], [2.504, 6.864, 6.665], [7.392, 6.573, 8.511], [2.239, 0.197, 12.895], [2.926, 9.399, 10.363], [5.455, 0.557, 16.503], [6.426, 0.661, 8.639], [5.679, 0.86, 10.054], [10.253, 4.143, 10.78], [10.016, 9.482, 6.628], [9.395, 3.806, 5.564], [9.744, 2.82, 9.962], [9.267, 5.277, 10.134], [2.004, 9.074, 12.731], [0.58, 0.2, 6.445], [3.772, 0.614, 12.903], [1.262, 1.297, 7.448], [8.175, 3.65, 7.877], [7.003, 2.709, 5.638], [7.14, 3.121, 10.353], [4.254, 7.907, 12.267], [0.353, 3.848, 6.288], [1.536, 0.612, 8.877], [5.041, 6.431, 7.356], [6.913, 1.166, 12.347], [3.737, 4.37, 6.518], [8.801, 8.06, 14.778], [5.783, 1.675, 5.947], [3.136, 2.977, 5.953], [5.838, 6.162, 13.43], [4.432, 2.27, 5.22], [6.687, 1.099, 15.581], [7.929, 3.869, 6.291], [2.605, 5.484, 10.293], [1.626, 10.375, 10.277], [6.676, 9.743, 7.904], [6.801, 7.912, 6.162], [5.627, 1.62, 7.581], [6.175, 0.134, 5.505], [8.381, 7.255, 13.374], [0.434, 5.36, 6.905], [0.163, 8.031, 6.212], [10.151, 8.461, 9.372], [5.075, 2.74, 11.958], [3.991, 4.978, 10.906], [9.069, 9.674, 14.525], [0.928, 6.899, 7.118], [2.892, 5.455, 8.695], [7.207, 5.324, 6.18], [6.24, 1.985, 11.125], [9.117, 3.73, 13.737], [2.197, 6.935, 10.935], [7.468, 7.883, 15.673], [7.242, 2.831, 18.55], [1.885, -0.001, 21.546], [10.629, 8.104, 23.556], [10.44, 4.813, 17.818], [7.204, 8.101, 17.626], [3.632, 1.415, 22.03], [3.05, 5.143, 13.638], [10.717, 1.176, 16.476], [7.134, 0.045, 23.501], [2.3, 1.381, 17.779], [10.63, 6.664, 22.033], [9.033, 3.438, 19.32], [4.911, 3.423, 14.431], [8.847, 5.536, 19.261], [5.381, 7.778, 21.743], [3.583, 6.238, 19.81], [1.869, 10.309, 19.322], [4.265, 4.372, 17.382], [5.382, 9.252, 23.131], [8.892, 5.25, 21.547], [3.631, 0.046, 23.502], [8.878, 7.776, 21.745], [10.56, 2.651, 18.065], [3.692, 1.214, 19.929], [4.271, 6.78, 15.638], [7.128, 8.104, 23.559], [5.381, 2.53, 21.739], [7.133, 5.294, 23.502], [5.382, 4.001, 23.13], [1.774, 5.567, 19.262], [1.834, 4.318, 15.886], [10.634, 5.295, 23.506], [3.632, 5.296, 23.504], [3.632, 8.106, 23.557], [8.893, -0.002, 21.547], [1.884, 5.248, 21.547], [10.634, 0.044, 23.504], [3.7, 2.747, 18.499], [8.623, 2.272, 17.177], [8.882, 2.527, 21.744], [1.922, 3.593, 19.025], [2.036, 6.602, 17.46], [3.204, 8.993, 15.464], [1.881, 7.777, 21.746], [4.116, 1.041, 15.708], [3.523, 8.019, 17.309], [3.63, 6.666, 22.032], [7.129, 6.665, 22.033], [1.882, 9.251, 23.132], [10.68, 9.259, 19.583], [1.897, 9.376, 17.49], [5.483, 1.449, 17.902], [5.386, 0.002, 21.546], [10.634, 2.854, 23.554], [8.882, 9.25, 23.132], [7.13, 2.856, 23.555], [1.884, 2.527, 21.742], [1.884, 4.0, 23.131], [8.972, 10.164, 19.436], [3.634, 2.855, 23.556], [7.078, 9.189, 19.466], [5.482, 5.518, 19.247], [7.131, 1.417, 22.031], [10.626, 6.356, 19.959], [5.349, 3.479, 19.436], [8.885, 4.0, 23.131], [5.397, 10.333, 19.458], [7.22, 1.236, 19.879], [5.403, 1.251, 13.766], [10.633, 1.414, 22.03], [5.383, 5.251, 21.545], [10.586, 1.264, 19.57], [1.452, 3.351, 13.802], [5.711, 9.744, 14.164], [7.118, 6.43, 19.991], [5.388, 7.153, 17.975], [9.065, 0.353, 12.523], [2.097, 0.256, 16.04], [1.549, 0.878, 11.558], [8.935, 2.17, 14.149], [8.429, 10.019, 17.435], [10.192, 7.401, 15.357], [8.811, 0.785, 15.781], [4.638, 8.136, 14.191], [8.792, 7.078, 17.998], [9.862, 4.551, 14.884], [0.422, 5.738, 16.121], [7.802, 4.568, 13.216], [4.675, 4.584, 12.692], [1.515, 0.802, 14.2], [5.433, 9.593, 17.203], [3.74, 4.8, 15.522], [3.708, 9.201, 19.221]]}, "run_times": ["melt and quench of 2 cells with the learned potential PET-MAD, 64 runs (165 atoms): 2,116 to 9,102 s each on 4 vCPUs (AMD EPYC, Intel Xeon).", "r²SCAN relaxation, 128 runs (165 atoms): 138 to 1,027 s each on 16 vCPUs (AMD EPYC, Intel Xeon).", "HSE06 single point, 4 runs (165 atoms): 750 to 912 s each on 16 vCPUs (Intel Xeon)."]}